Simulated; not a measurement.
{"formula": "Mn2Fe21B6", "space_group": "Fm-3m", "property": "surface energy and work function", "of": {"face": "(1 1 0)", "terminations": ["Fe, with 4 Fe at 0.11 Å beneath it as cut", "Mn2Fe7B2, with Fe at 1.19 Å beneath it as cut"]}, "method": {"name": "r²SCAN on a slab", "program": "dft", "known_error": "In our r²SCAN tests on four faces of Fe and Ni, work functions were 0.25 to 1.0 eV too low, and Fe's mean surface energy matched measurement; other magnets' are untested."}, "notes": ["The slab was started in the crystal's magnetic order, and no other was tried at the face.", "The surface stress is rough: in our test on one face of a metal, it went from 0.8 to 1.9 N/m with the mesh and the thickness.", "The moments are sizes, for each element's outermost atoms, however deep those lie. Each is within a sphere whose radius is about 0.4 of its atom's shortest bond, so a change in that bond at the face changes the value by that alone.", "The slab's two sides differ, so its energy and stress are their means, and any pair of numbers is in the order of the terminations.", "The slab is bare and stoichiometric. A learned potential (PET-OMat) chose its cut and starting positions, from which r²SCAN relaxed it, with its middle held. A reconstruction may have been missed, and no other thickness was tried.", "The remaining notes are on the crystal's structure and ground state.", "r²SCAN puts the magnetic metals Cr, Fe and Co too low in energy beside many of their compounds, so one that has been made can seem unstable, most of all where that element is among its competing phases.", "r²SCAN can give a metal moments that are too large, or that the real one lacks, and can choose the wrong order."], "caution": "The crystal's structure or ground state is in some doubt; see the notes after the results.", "structure": {"cell": {"a": 10.677}, "sites": [["Mn", "8c", 0.25, 0.25, 0.25], ["Fe", "4a", 0, 0, 0], ["Fe", "32f", 0.3841, 0.3841, 0.3841], ["Fe", "48h", 0, 0.1715, 0.1715], ["B", "24e", 0.2755, 0, 0]], "relaxed_in": "r²SCAN", "starting_structure": "a calculated one from the Alexandria database", "slab": {"atoms": 87, "thickness_A": 11.3, "surface_cell": {"a": 7.55, "b": 10.68, "gamma": 90.0}}}, "values": {"mean_surface_energy_J_per_m2": 2.54, "work_function_eV": [4.24, 4.38], "mean_tensile_surface_stress_averaged_over_directions_N_per_m": 1.9, "outer_atoms_move_out_from_slab_middle_A": [{"Fe": -0.21}, {"B": -0.08, "Fe": {"least": -0.13, "greatest": -0.03}, "Mn": -0.08}], "moment_within_spheres_of_topmost_atoms_μB": [{"Fe": 2.86, "Mn": 3.82}, {"Fe": {"least": 2.56, "greatest": 3.2}, "Mn": 3.96}], "their_moment_within_spheres_in_the_crystal_μB": [{"Fe": 2.58, "Mn": 3.81}, {"Fe": {"least": 2.19, "greatest": 3.15}, "Mn": 3.81}]}, "ground_state": {"method": "r²SCAN", "program": "dft", "energy_above_hull_meV_per_atom": 52, "magnetic_order": "ferrimagnetic", "kind_of_order_is_decided_in_this_method": false}, "notes_on_the_results": {"notes": ["The cut breaks 42.2 Fe–Fe (2.37 to 2.65 Å), 14.9 Fe–B (2.10 to 2.14 Å) and 14.9 Mn–Fe (2.48 to 2.92 Å) bonds per nm², for the two new faces together.", "The remaining notes are on the crystal's structure and ground state.", "The magnetic order is undecided, since the lowest states are too close to rank with confidence."]}, "run_times": {"this_property": ["The learned potential PET-OMat, first guess at the structure, which DFT may not use (29 atoms): 14 s on 4 vCPUs (AMD EPYC).", "The learned potential PET-OMat, screening and relaxations of candidate slabs, 3 runs (at most 96 atoms): from 44 s (1 face) to 72 s (3 faces) on 16 vCPUs (AMD EPYC), summing to 3.0 min.", "r²SCAN relaxation in a fixed cell, 3 runs (spin-polarised, cell with vacuum): from 74 s (58 atoms, 25 k-points, 6 steps) to 3.1 min (87 atoms, 20 k-points, 5 steps) on 16 vCPUs (AMD EPYC), summing to 6.0 min.", "r²SCAN relaxation in a fixed cell (58 atoms, 25 k-points, spin-polarised, cell with vacuum, 6 steps): 8 s on one H100 GPU.", "r²SCAN single point, 4 runs (spin-polarised): from 3.7 min (58 atoms, 64 k-points, cell with vacuum) to 14 min (29 atoms, 832 k-points) on 4 vCPUs, summing to 40 min.", "r²SCAN single point, 2 runs (spin-polarised, cell with vacuum): 89 s (58 atoms, 64 k-points) and 6.0 min (87 atoms, 48 k-points) on 16 vCPUs.", "r²SCAN single point (58 atoms, 64 k-points, spin-polarised, cell with vacuum): 9 s on one H100 GPU.", "Together these used 7.1 vCPU-hours and 17 s of an H100.", "These runs were for 4 cuts of its faces together."]}}